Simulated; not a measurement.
{"formula": "Mg6AgAl2", "space_group": "P-62m", "property": "orbital make-up of the electronic states", "method": {"name": "r²SCAN, with Löwdin's projections of the states", "program": "our DFT code", "known_error": "In our tests on 61 crystals, our DFT code and VASP agreed within 0.05 eV on a centre and 1 point on a share nine times in ten, but another choice of orbitals often changes a share by 10 to 60% of itself, and typically moves a centre by 0.1 eV, or by 0.3 for an early metal's d and 0.7 for a metal's p."}, "notes": ["Our DFT code projects the states on free atoms' orbitals, made orthogonal by Löwdin's method, and our own script averages over energy, so counts and shares are approximate.", "A shell's centre is the mean energy of the middle 80% of its filled states, over all its element's atoms, and its marks are the means around their 10% and 90% points. Its count includes its share of the bonds, so a formally empty shell has one too.", "Energies are from the Fermi level, and states are counted down to −12 eV, or −17 for Al 3p. A shell may have gaps between its marks, so its centre is a mean and needn't be a level. Weight in a distant band can pull a mark far out, and the centre too.", "Densities of states are of both spins, and are converged to about 5%, except beside narrow peaks and in dips. Those at the Fermi level are averaged over about 0.1 eV, so beside a steep edge they take in its tail."], "caution": "Some of these results are doubtful; see the notes after them.", "values": {"filled_shells": {"Ag 4d": {"electrons_per_atom": 9.9, "centre_eV": -5.66, "lower_mark_eV": -6.0, "upper_mark_eV": -5.1}, "Al 3p": {"electrons_per_atom": 3.3, "centre_eV": -2.67, "lower_mark_eV": -5.7, "upper_mark_eV": -0.6}}, "states_at_the_fermi_level_per_eV_per_atom": 0.38, "mean_states_per_eV_per_atom_in_ranges_from_the_fermi_level": {"−1.5 to 0 eV": 0.34, "−0.3 to 0 eV": 0.32, "0 to 0.3 eV": 0.42, "0 to 1.5 eV": 0.37}, "shares_at_the_fermi_level_percent": {"Al 3p": 38, "Ag 4d": 1, "the rest": 61}, "states_at_the_fermi_level_per_eV_per_atom_of_its_element": {"Ag 4d": 0.029, "Al 3p": 0.65}}, "structure": {"cell": {"a": 8.04, "c": 3.224}, "sites": [["Mg", "3f", 0.3737, 0, 0], ["Mg", "3g", 0.7168, 0, 0.5], ["Ag", "1a", 0, 0, 0], ["Al", "2d", "1/3", "2/3", 0.5]], "relaxed_in": "r²SCAN", "starting_structure": "a calculated one from the Alexandria database"}, "ground_state": {"method": "r²SCAN", "program": "our DFT code", "energy_above_hull_meV_per_atom": 24, "magnetic_order": "none"}, "notes_on_the_results": {"notes": ["Within 1.5 eV of the Fermi level the density of states, per eV and atom and averaged over about 0.1 eV, is highest (0.44) at +0.35 eV. Within 1.5 eV of the Fermi level it is lowest (0.26) at −0.55 eV.", "The rest of the states lies in shells that aren't named, such as most elements' outer s, or in no orbital, as between the atoms. At the Fermi level it is so large that the named shells are a poor description. Most metals' empty p shells aren't projected on, so their neighbours' counts and shares take in part of that weight."]}, "run_times": {"this_property": ["Our DFT code, r²SCAN single point with density of states (9 atoms, 275 k-points, 2,000-point k-mesh for the density of states): 16 s on 16 vCPUs (AMD EPYC)."]}}